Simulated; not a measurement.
{"series": "dissociative adsorption, as the site changes (reaction: AsH₂C(CH₃)₃(g) → AsHC(CH₃)₃* + H*; crystal: Si; face: (001)-2×1; cover of the other sites: none)", "what_changes": "the site", "about": "These values are gathered from the members' own records, and the series may have further members that aren't given here. A pair of members is compared in the methods that have both. The methods disagree on it if two put it in opposite orders, each by more than any stated margin, and it's otherwise too close to tell if one is within that margin. Signs are counted likewise. A percentage is null where the mean size is within the margin. Agreement between methods doesn't show that they're right.", "quantities": [{"quantity": "the saddle's energy from the gas, in eV", "methods_and_checks": ["Plane-wave PAW DFT on slabs in the DFT code, with no zero-point terms. A learned potential proposed the structures, r²SCAN+rVV10 converged them, and any other method is a single point on those. This sort of step missed our check against measurements. Against 3 measured activation energies of hydrides' and HCl's sticking on Si(001) and Ge(001), with zero-point terms added and the lowest of our mechanisms for each, r²SCAN+rVV10 was off by 0.33 eV on average (98% of their mean size), and too low in each. On the same structures the error was 0.26 eV (77%) in HSE06-D3(BJ), 0.21 eV (62%) in rev-vdW-DF2, 0.19 eV (57%) in RPBE. An apparent activation energy of sticking is only a rough measure of the saddle's energy from the gas. RPBE has no dispersion term, so can put a state that dispersion binds, as it does a large adsorbed molecule, far too high. The methods' agreement is therefore also counted without it."], "members": [{"member": "at neighbouring atoms of two dimers in one row (bare Si and bare Si)", "note": "Its own record lists a doubt.", "r²SCAN+rVV10": -1.18, "HSE06-D3(BJ)": -1.35, "rev-vdW-DF2": -1.02, "RPBE": -0.31}, {"member": "at the two atoms of one dimer (bare Si and bare Si)", "note": "Its own record lists a doubt.", "r²SCAN+rVV10": -0.95, "HSE06-D3(BJ)": -1.11, "rev-vdW-DF2": -0.79, "RPBE": -0.07}], "agreement": {"margin": 0.03, "all methods but RPBE": {"on_each_member's_sign": {"agree": 2, "disagree": 0}, "on_each_pair's_order": {"agree": 1, "disagree": 0}}, "all methods": {"on_each_member's_sign": {"agree": 2, "disagree": 0}, "on_each_pair's_order": {"agree": 1, "disagree": 0}}, "HSE06-D3(BJ) against r²SCAN+rVV10": {"on_each_member's_sign": {"agree": 2, "disagree": 0}, "on_each_pair's_order": {"agree": 1, "disagree": 0}, "mean_difference": -0.165, "mean_absolute_difference_as_percent_of_the_mean_size": 15.5, "mean_absolute_difference_in_changes_between_members_as_percent_of_their_mean_size": 4.3}, "rev-vdW-DF2 against r²SCAN+rVV10": {"on_each_member's_sign": {"agree": 2, "disagree": 0}, "on_each_pair's_order": {"agree": 1, "disagree": 0}, "mean_difference": 0.16, "mean_absolute_difference_as_percent_of_the_mean_size": 15.0, "mean_absolute_difference_in_changes_between_members_as_percent_of_their_mean_size": 0.0}, "RPBE against r²SCAN+rVV10": {"on_each_member's_sign": {"agree": 2, "disagree": 0}, "on_each_pair's_order": {"agree": 1, "disagree": 0}, "mean_difference": 0.875, "mean_absolute_difference_as_percent_of_the_mean_size": 82.2, "mean_absolute_difference_in_changes_between_members_as_percent_of_their_mean_size": 4.3}}}, {"quantity": "the adsorption energy, in eV", "methods_and_checks": ["Plane-wave PAW DFT on slabs in the DFT code, with no zero-point terms. A learned potential proposed the structures, r²SCAN+rVV10 converged them, and any other method is a single point on those. This sort of step missed our check against measurements. Against 3 measured activation energies of hydrides' and HCl's sticking on Si(001) and Ge(001), with zero-point terms added and the lowest of our mechanisms for each, r²SCAN+rVV10 was off by 0.33 eV on average (98% of their mean size), and too low in each. On the same structures the error was 0.26 eV (77%) in HSE06-D3(BJ), 0.21 eV (62%) in rev-vdW-DF2, 0.19 eV (57%) in RPBE. An apparent activation energy of sticking is only a rough measure of the saddle's energy from the gas. RPBE has no dispersion term, so can put a state that dispersion binds, as it does a large adsorbed molecule, far too high. The methods' agreement is therefore also counted without it."], "members": [{"member": "at neighbouring atoms of two dimers in one row (bare Si and bare Si)", "note": "Its own record lists a doubt.", "r²SCAN+rVV10": -1.6, "HSE06-D3(BJ)": -1.84, "rev-vdW-DF2": -1.39, "RPBE": -0.47}, {"member": "at the two atoms of one dimer (bare Si and bare Si)", "note": "Its own record lists a doubt.", "r²SCAN+rVV10": -1.6, "HSE06-D3(BJ)": -1.84, "rev-vdW-DF2": -1.4, "RPBE": -0.47}], "agreement": {"margin": 0.03, "all methods but RPBE": {"on_each_member's_sign": {"agree": 2, "disagree": 0}, "on_each_pair's_order": {"agree": 0, "disagree": 0, "too_close_to_tell": 1}}, "all methods": {"on_each_member's_sign": {"agree": 2, "disagree": 0}, "on_each_pair's_order": {"agree": 0, "disagree": 0, "too_close_to_tell": 1}}, "HSE06-D3(BJ) against r²SCAN+rVV10": {"on_each_member's_sign": {"agree": 2, "disagree": 0}, "on_each_pair's_order": {"agree": 0, "disagree": 0, "too_close_to_tell": 1}, "mean_difference": -0.24, "mean_absolute_difference_as_percent_of_the_mean_size": 15.0, "mean_absolute_difference_in_changes_between_members_as_percent_of_their_mean_size": null}, "rev-vdW-DF2 against r²SCAN+rVV10": {"on_each_member's_sign": {"agree": 2, "disagree": 0}, "on_each_pair's_order": {"agree": 0, "disagree": 0, "too_close_to_tell": 1}, "mean_difference": 0.205, "mean_absolute_difference_as_percent_of_the_mean_size": 12.8, "mean_absolute_difference_in_changes_between_members_as_percent_of_their_mean_size": null}, "RPBE against r²SCAN+rVV10": {"on_each_member's_sign": {"agree": 2, "disagree": 0}, "on_each_pair's_order": {"agree": 0, "disagree": 0, "too_close_to_tell": 1}, "mean_difference": 1.13, "mean_absolute_difference_as_percent_of_the_mean_size": 70.6, "mean_absolute_difference_in_changes_between_members_as_percent_of_their_mean_size": null}}}, {"quantity": "the reaction energy, in eV", "methods_and_checks": ["Plane-wave PAW DFT on slabs in the DFT code, with no zero-point terms. A learned potential proposed the structures, r²SCAN+rVV10 converged them, and any other method is a single point on those. This sort of step missed our check against measurements. Against 3 measured activation energies of hydrides' and HCl's sticking on Si(001) and Ge(001), with zero-point terms added and the lowest of our mechanisms for each, r²SCAN+rVV10 was off by 0.33 eV on average (98% of their mean size), and too low in each. On the same structures the error was 0.26 eV (77%) in HSE06-D3(BJ), 0.21 eV (62%) in rev-vdW-DF2, 0.19 eV (57%) in RPBE. An apparent activation energy of sticking is only a rough measure of the saddle's energy from the gas. RPBE has no dispersion term, so can put a state that dispersion binds, as it does a large adsorbed molecule, far too high. The methods' agreement is therefore also counted without it."], "members": [{"member": "at neighbouring atoms of two dimers in one row (bare Si and bare Si)", "note": "Its own record lists a doubt.", "r²SCAN+rVV10": -2.65, "HSE06-D3(BJ)": -2.72, "rev-vdW-DF2": -2.23, "RPBE": -1.28}, {"member": "at the two atoms of one dimer (bare Si and bare Si)", "note": "Its own record lists a doubt.", "r²SCAN+rVV10": -2.76, "HSE06-D3(BJ)": -2.88, "rev-vdW-DF2": -2.51, "RPBE": -1.58}], "agreement": {"margin": 0.03, "all methods but RPBE": {"on_each_member's_sign": {"agree": 2, "disagree": 0}, "on_each_pair's_order": {"agree": 1, "disagree": 0}}, "all methods": {"on_each_member's_sign": {"agree": 2, "disagree": 0}, "on_each_pair's_order": {"agree": 1, "disagree": 0}}, "HSE06-D3(BJ) against r²SCAN+rVV10": {"on_each_member's_sign": {"agree": 2, "disagree": 0}, "on_each_pair's_order": {"agree": 1, "disagree": 0}, "mean_difference": -0.095, "mean_absolute_difference_as_percent_of_the_mean_size": 3.5, "mean_absolute_difference_in_changes_between_members_as_percent_of_their_mean_size": 45.5}, "rev-vdW-DF2 against r²SCAN+rVV10": {"on_each_member's_sign": {"agree": 2, "disagree": 0}, "on_each_pair's_order": {"agree": 1, "disagree": 0}, "mean_difference": 0.335, "mean_absolute_difference_as_percent_of_the_mean_size": 12.4, "mean_absolute_difference_in_changes_between_members_as_percent_of_their_mean_size": 154.5}, "RPBE against r²SCAN+rVV10": {"on_each_member's_sign": {"agree": 2, "disagree": 0}, "on_each_pair's_order": {"agree": 1, "disagree": 0}, "mean_difference": 1.27, "mean_absolute_difference_as_percent_of_the_mean_size": 47.1, "mean_absolute_difference_in_changes_between_members_as_percent_of_their_mean_size": 172.7}}}]}